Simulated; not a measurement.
{"formula": "NaCN", "space_group": "Pmmn", "property": "phonon spectrum", "method": {"name": "harmonic phonons by finite displacements in r²SCAN", "program": "The DFT code for the forces and phonopy 4.13 for the interpolation, with our own scripts for the force constants and sums", "known_error": "In our tests of r²SCAN on insulators without moments, the highest optical frequency at Γ, without any longitudinal shift, was typically 1.3% from the measured one (91 crystals) and the entropy at 298 K 1.2% (62), with nine in ten within about 6 and 4%, but one soft polar mode was 30% too low."}, "notes": ["The force constants are from frozen waves at 15 distinct wavevectors, on a superlattice that is at least 14 Å across.", "The LO–TO splitting is from Born charges and ε∞ found by perturbation theory with r²SCAN.", "The optical frequencies at Γ are without the shift of the longitudinal modes.", "The sums over the modes are given whether or not the crystal survives to each temperature, and leave out anharmonicity and thermal expansion.", "An instability between the calculated wavevectors could be missed, as could a weak one to a uniform strain.", "The Debye temperature is that of a Debye spectrum with the same mean frequency, and can lie far from the usual one, which rests on the sound waves.", "The dispersion's lines are in the reciprocal axes of the conventional cell, and run from Γ up to the wave that doubles the primitive cell. A point with * is interpolated, which is least sure for the lowest branches, and can make a real mode imaginary. At ζ = 0 the longitudinal modes have their shift for that direction.", "Wavevectors q are in the reciprocal axes of the conventional cell.", "The remaining notes are on the crystal's structure and ground state.", "The gap in r²SCAN is typically 20 to 30% too narrow, by our tests."], "caution": "The crystal's structure or ground state is in some doubt; see the notes after the results.", "structure": {"origin_choice": 2, "cell": {"a": 3.604, "b": 5.392, "c": 4.853}, "sites": [["Na", "2a", 0.25, 0.25, 0.2147], ["C", "2b", 0.25, 0.75, 0.3768], ["N", "2b", 0.25, 0.75, 0.1361]], "relaxed_in": "r²SCAN", "starting_structure": "a calculated one from the Materials Project"}, "values": {"has_imaginary_modes": false, "highest_frequency_cm-1": 2155, "optical_frequencies_at_gamma_cm-1": [60, 88, 90, 132, 138, 153, 193, 194, 202, 203, 215, 221, 260, 2150, 2153], "highest_longitudinal_frequency_at_gamma_cm-1": 2155, "frequencies_at_zone_boundary_cm-1": {"q = (0, 1/2, 0)": [54, 54, 66, 66, 103, 103, 135, 135, 198, 198, 199, 199, 216, 216, 252, 252, 2152, 2152], "q = (0, 0, 1/2)": [59, 68, 77, 85, 124, 144, 158, 176, 177, 180, 184, 191, 217, 237, 243, 261, 2153, 2153], "q = (0, 1/2, 1/2)": [94, 94, 122, 122, 122, 122, 143, 143, 180, 180, 196, 196, 217, 217, 272, 272, 2152, 2152], "q = (1/2, 1/2, 1/2)": [98, 98, 124, 124, 147, 147, 158, 158, 185, 185, 223, 223, 223, 223, 244, 244, 2150, 2150], "q = (1/2, 0, 1/2)": [101, 101, 108, 108, 162, 162, 167, 167, 175, 175, 222, 222, 228, 228, 236, 236, 2150, 2150], "q = (1/2, 1/2, 0)": [103, 103, 130, 130, 137, 137, 150, 150, 174, 174, 216, 216, 218, 218, 236, 236, 2150, 2150], "q = (1/2, 0, 0)": [108, 108, 115, 115, 154, 154, 160, 160, 169, 169, 195, 195, 230, 230, 230, 230, 2150, 2150]}, "dispersion_cm-1": {"(ζ, 0, 0)": {"ζ = 0": [0, 0, 0, 79, 88, 90, 132, 138, 153, 193, 202, 203, 215, 221, 260, 282, 2150, 2153], "ζ = 1/8*": [29, 35, 58, 86, 96, 110, 136, 139, 151, 190, 204, 205, 212, 218, 257, 279, 2150, 2152], "ζ = 1/4": [57, 69, 102, 110, 115, 143, 144, 144, 150, 181, 200, 208, 210, 211, 251, 270, 2150, 2152], "ζ = 3/8*": [84, 98, 115, 129, 137, 150, 151, 153, 170, 180, 194, 195, 211, 219, 241, 254, 2150, 2151], "ζ = 1/2": [108, 108, 115, 115, 154, 154, 160, 160, 169, 169, 195, 195, 230, 230, 230, 230, 2150, 2150]}, "(0, ζ, 0)": {"ζ = 0": [0, 0, 0, 60, 88, 90, 132, 153, 163, 193, 194, 202, 215, 221, 260, 288, 2150, 2153], "ζ = 1/8*": [11, 19, 39, 65, 85, 89, 130, 156, 167, 190, 194, 202, 217, 221, 257, 285, 2150, 2152], "ζ = 1/4*": [24, 37, 70, 75, 83, 84, 124, 159, 177, 189, 195, 201, 220, 221, 251, 277, 2151, 2152], "ζ = 3/8*": [39, 53, 66, 77, 89, 110, 115, 152, 189, 195, 196, 199, 218, 221, 246, 265, 2151, 2152], "ζ = 1/2": [54, 54, 66, 66, 103, 103, 135, 135, 198, 198, 199, 199, 216, 216, 252, 252, 2152, 2152]}, "(0, 0, ζ)": {"ζ = 0": [0, 0, 0, 60, 88, 90, 132, 138, 153, 193, 194, 202, 203, 221, 260, 301, 2153, 2155], "ζ = 1/8*": [14, 26, 57, 63, 94, 106, 133, 133, 153, 185, 192, 200, 215, 221, 261, 297, 2153, 2155], "ζ = 1/4*": [29, 48, 68, 105, 108, 118, 137, 145, 155, 181, 186, 195, 219, 227, 262, 285, 2153, 2154], "ζ = 3/8*": [46, 63, 74, 99, 117, 142, 151, 157, 179, 180, 185, 188, 210, 235, 262, 264, 2153, 2154], "ζ = 1/2": [59, 68, 77, 85, 124, 144, 158, 176, 177, 180, 184, 191, 217, 237, 243, 261, 2153, 2153]}}, "density_of_states": {"bin_width_cm-1": 200, "percent_of_modes": [59, 30, 0, 0, 0, 0, 0, 0, 0, 0, 11]}, "mean_frequency_cm-1": 387, "mean_frequency_by_element_cm-1": {"Na": 158, "C": 530, "N": 472}, "debye_temperature_of_the_mean_frequency_K": 742, "widest_gap_cm-1": 1849, "branch_groups": [{"branches": 16, "range_cm-1": [0, 301], "kinetic_energy_percent": {"Na": 37, "N": 32, "C": 31}}, {"branches": 2, "range_cm-1": [2150, 2155], "kinetic_energy_percent": {"C": 54, "N": 46}}], "zero_point_energy_meV_per_atom": 71.9, "vibrational_free_energy_meV_per_atom": {"50 K": 72, "100 K": 69, "200 K": 53, "298 K": 27, "600 K": -91, "1000 K": -301}, "vibrational_entropy_J_per_K_mol_atoms": {"50 K": 2.4, "100 K": 9.2, "200 K": 21.1, "298 K": 29.2, "600 K": 44.3, "1000 K": 56.0}, "isochoric_heat_capacity_J_per_K_mol_atoms": {"50 K": 5.7, "100 K": 14.1, "200 K": 19.5, "298 K": 20.9, "600 K": 22.3, "1000 K": 23.4}, "isochoric_specific_heat_at_298_K_J_per_g_K": 1.28, "mean_on_site_force_constant_N_per_m": {"Na": 38, "C": 608, "N": 609}, "rms_displacement_along_one_axis_at_298_K_Å": {"Na": 0.148, "C": 0.169, "N": 0.165}, "rms_displacement_along_one_axis_at_0_K_Å": {"Na": 0.073, "C": 0.088, "N": 0.085}, "rms_displacement_by_axis_at_298_K_Å": {"Na": {"a": 0.143, "b": 0.158, "c": 0.143}, "C": {"a": 0.214, "b": 0.153, "c": 0.129}, "N": {"a": 0.176, "b": 0.184, "c": 0.129}}}, "measured": ["Measured on NaCN (I, cubic, Fm-3m): heat capacity 16.82 cal/(mol K), or 23.46 J/(K·mol of atoms) (298 K).", "Measured on NaCN (Fm-3m): heat capacity 69 J/(mol K) (298 K).", "Measured on NaCN (Fm-3m): standard entropy 115.6 J/(mol K), or 38.53 J/(K·mol of atoms) (298 K).", "Measured on NaCN (Fm-3m): standard entropy 115.6 J/(mol K) (298 K)."], "ground_state": {"method": "r²SCAN", "program": "dft", "energy_above_hull_meV_per_atom": 191, "magnetic_order": "none"}, "notes_on_the_results": {"notes": ["The zone's boundary is listed only where a wave doubles the cell. The softest mode there has 45% of its kinetic energy on Na, 31% on N and 24% on C, and moves the atoms mostly along c.", "The remaining notes are on the crystal's structure and ground state.", "Learned potentials relaxed some other structures of this formula and put them higher, and DFT didn't calculate them, so one may still be lower."]}, "run_times": {"this_property": ["r²SCAN single point, 62 runs: from 6 s (6 atoms, 128 k-points) to 21 s (24 atoms, 32 k-points) on 4 vCPUs (AMD EPYC), summing to 15 min.", "r²SCAN DFPT permittivity and Born charges with their ground state (6 atoms, 120 k-points, further k-points of its own for the field's response): 11 s on 4 vCPUs (AMD EPYC).", "phonopy, phonon spectrum and thermal properties from given force constants (6 atoms): 2 s on 4 vCPUs (Intel Xeon).", "phonopy, phonon density of states from given force constants (6 atoms): 2 s on 4 vCPUs (Intel Xeon).", "phonopy, phonon dispersion from given force constants (6 atoms): 2 s on 4 vCPUs (Intel Xeon).", "Together these used 63 vCPU-minutes."]}}